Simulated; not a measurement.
{"series": "Core levels after a step on α-cristobalite SiO₂(101) with 4.9 single silanols per nm²: first a precursor of Si binds at O–H and loses OMe as MeOH; and in this step H₂O replaces the grafted group's OMe with OH, releasing MeOH", "what_changes": "the rest of the precursor", "about": "These values are gathered from the members' own records, and the series may have further members that aren't given here. A pair of members is compared in the methods that have both. The methods disagree on it if two put it in opposite orders, each by more than any stated margin, and it's otherwise too close to tell if one is within that margin. Signs are counted likewise. A percentage is null where the mean size is within the margin. Agreement between methods doesn't show that they're right.", "quantities": [{"quantity": "Si 2p3/2 binding energy from the clean face's vacuum level, in eV", "methods_and_checks": ["Plane-wave PAW DFT in VASP 6.6.1, as the difference of total energies with and without a core hole, corrected on a surface for the hole's periodic images. Each functional takes the same structure, which r²SCAN+rVV10 in our DFT code relaxed, mostly from a learned potential's proposal. Each element's binding energies are tied to one measured line, so the functionals' agreement on their size shows little, and it's their changes between members that test them. The runs have a frozen core, and on our test molecules r²SCAN's 2p shifts of Al, Si, P and S were on average 6 to 7% larger than all-electron PySCF's, by up to 0.6 eV, and some metals' were off by as large a share or more. A small shift whose initial- and final-state parts nearly cancel can be off by a larger one. A member with unlike atoms of an element gives the sort that its note names. Unless the quantity names an element, that atom can be of another element from one member to the next, as the one that binds comes first. Outside metals each face has its own zero, its vacuum level, so a change of binding energy between faces includes that of their potentials, and spectra wouldn't show it as it stands. Members can differ in their site and coverage, and their own records have the known errors."], "members": [{"member": "Si(nPr)(OMe)₃", "note": "2p3/2 of Si in C4H11O2Si, bonded to 2 O and C, and to O of the surface; its sort is unchecked against measurements", "r²SCAN": 107.78, "HSE06": 107.82, "PBEsol": 107.63}, {"member": "SiPh(OMe)₃", "note": "2p3/2 of Si in C7H9O2Si, bonded to 2 O and C, and to O of the surface; its sort is unchecked against measurements", "r²SCAN": 107.7, "HSE06": 107.76, "PBEsol": 107.54}], "agreement": {"margin": 0.1, "all methods": {"on_each_member's_sign": {"agree": 2, "disagree": 0}, "on_each_pair's_order": {"agree": 0, "disagree": 0, "too_close_to_tell": 1}}, "HSE06 against r²SCAN": {"on_each_member's_sign": {"agree": 2, "disagree": 0}, "on_each_pair's_order": {"agree": 0, "disagree": 0, "too_close_to_tell": 1}, "mean_difference": 0.05, "mean_absolute_difference_as_percent_of_the_mean_size": 0.0, "mean_absolute_difference_in_changes_between_members_as_percent_of_their_mean_size": null}, "PBEsol against r²SCAN": {"on_each_member's_sign": {"agree": 2, "disagree": 0}, "on_each_pair's_order": {"agree": 0, "disagree": 0, "too_close_to_tell": 1}, "mean_difference": -0.155, "mean_absolute_difference_as_percent_of_the_mean_size": 0.1, "mean_absolute_difference_in_changes_between_members_as_percent_of_their_mean_size": null}}}, {"quantity": "O 1s binding energy from the clean face's vacuum level, in eV", "methods_and_checks": ["Plane-wave PAW DFT in VASP 6.6.1, as the difference of total energies with and without a core hole, corrected on a surface for the hole's periodic images. Each functional takes the same structure, which r²SCAN+rVV10 in our DFT code relaxed, mostly from a learned potential's proposal. Each element's binding energies are tied to one measured line, so the functionals' agreement on their size shows little, and it's their changes between members that test them. The runs have a frozen core, and on our test molecules r²SCAN's 2p shifts of Al, Si, P and S were on average 6 to 7% larger than all-electron PySCF's, by up to 0.6 eV, and some metals' were off by as large a share or more. A small shift whose initial- and final-state parts nearly cancel can be off by a larger one. A member with unlike atoms of an element gives the sort that its note names. Unless the quantity names an element, that atom can be of another element from one member to the next, as the one that binds comes first. Outside metals each face has its own zero, its vacuum level, so a change of binding energy between faces includes that of their potentials, and spectra wouldn't show it as it stands. Members can differ in their site and coverage, and their own records have the known errors."], "members": [{"member": "Si(nPr)(OMe)₃", "note": "1s of O in C4H11O2Si, bonded to H and Si; its sort is unchecked against measurements", "r²SCAN": 538.33, "HSE06": 538.31, "PBEsol": 538.31}, {"member": "SiPh(OMe)₃", "note": "1s of O in C7H9O2Si, bonded to H and Si; its sort is unchecked against measurements", "r²SCAN": 538.37, "HSE06": 538.36, "PBEsol": 538.35}], "agreement": {"margin": 0.1, "all methods": {"on_each_member's_sign": {"agree": 2, "disagree": 0}, "on_each_pair's_order": {"agree": 0, "disagree": 0, "too_close_to_tell": 1}}, "HSE06 against r²SCAN": {"on_each_member's_sign": {"agree": 2, "disagree": 0}, "on_each_pair's_order": {"agree": 0, "disagree": 0, "too_close_to_tell": 1}, "mean_difference": -0.015, "mean_absolute_difference_as_percent_of_the_mean_size": 0.0, "mean_absolute_difference_in_changes_between_members_as_percent_of_their_mean_size": null}, "PBEsol against r²SCAN": {"on_each_member's_sign": {"agree": 2, "disagree": 0}, "on_each_pair's_order": {"agree": 0, "disagree": 0, "too_close_to_tell": 1}, "mean_difference": -0.02, "mean_absolute_difference_as_percent_of_the_mean_size": 0.0, "mean_absolute_difference_in_changes_between_members_as_percent_of_their_mean_size": null}}}, {"quantity": "C 1s binding energy from the clean face's vacuum level, in eV", "methods_and_checks": ["Plane-wave PAW DFT in VASP 6.6.1, as the difference of total energies with and without a core hole, corrected on a surface for the hole's periodic images. Each functional takes the same structure, which r²SCAN+rVV10 in our DFT code relaxed, mostly from a learned potential's proposal. Each element's binding energies are tied to one measured line, so the functionals' agreement on their size shows little, and it's their changes between members that test them. The runs have a frozen core, and on our test molecules r²SCAN's 2p shifts of Al, Si, P and S were on average 6 to 7% larger than all-electron PySCF's, by up to 0.6 eV, and some metals' were off by as large a share or more. A small shift whose initial- and final-state parts nearly cancel can be off by a larger one. A member with unlike atoms of an element gives the sort that its note names. Unless the quantity names an element, that atom can be of another element from one member to the next, as the one that binds comes first. Outside metals each face has its own zero, its vacuum level, so a change of binding energy between faces includes that of their potentials, and spectra wouldn't show it as it stands. Members can differ in their site and coverage, and their own records have the known errors."], "members": [{"member": "Si(nPr)(OMe)₃", "note": "1s of C in C4H11O2Si, bonded to 3 H and O; its sort is unchecked against measurements", "r²SCAN": 292.08, "HSE06": 292.11, "PBEsol": 291.98}, {"member": "SiPh(OMe)₃", "note": "1s of C in C7H9O2Si, bonded to 3 H and O; its sort is unchecked against measurements", "r²SCAN": 292.0, "HSE06": 292.02, "PBEsol": 291.9}], "agreement": {"margin": 0.1, "all methods": {"on_each_member's_sign": {"agree": 2, "disagree": 0}, "on_each_pair's_order": {"agree": 0, "disagree": 0, "too_close_to_tell": 1}}, "HSE06 against r²SCAN": {"on_each_member's_sign": {"agree": 2, "disagree": 0}, "on_each_pair's_order": {"agree": 0, "disagree": 0, "too_close_to_tell": 1}, "mean_difference": 0.025, "mean_absolute_difference_as_percent_of_the_mean_size": 0.0, "mean_absolute_difference_in_changes_between_members_as_percent_of_their_mean_size": null}, "PBEsol against r²SCAN": {"on_each_member's_sign": {"agree": 2, "disagree": 0}, "on_each_pair's_order": {"agree": 0, "disagree": 0, "too_close_to_tell": 1}, "mean_difference": -0.1, "mean_absolute_difference_as_percent_of_the_mean_size": 0.0, "mean_absolute_difference_in_changes_between_members_as_percent_of_their_mean_size": null}}}, {"quantity": "shift from the substrate's own line, of a surface atom that the species has changed, in eV", "methods_and_checks": ["Plane-wave PAW DFT in VASP 6.6.1, as the difference of total energies with and without a core hole, corrected on a surface for the hole's periodic images. Each functional takes the same structure, which r²SCAN+rVV10 in our DFT code relaxed, mostly from a learned potential's proposal. Each element's binding energies are tied to one measured line, so the functionals' agreement on their size shows little, and it's their changes between members that test them. The runs have a frozen core, and on our test molecules r²SCAN's 2p shifts of Al, Si, P and S were on average 6 to 7% larger than all-electron PySCF's, by up to 0.6 eV, and some metals' were off by as large a share or more. A small shift whose initial- and final-state parts nearly cancel can be off by a larger one. A member with unlike atoms of an element gives the sort that its note names. Unless the quantity names an element, that atom can be of another element from one member to the next, as the one that binds comes first. Outside metals each face has its own zero, its vacuum level, so a change of binding energy between faces includes that of their potentials, and spectra wouldn't show it as it stands. Members can differ in their site and coverage, and their own records have the known errors."], "members": [{"member": "Si(nPr)(OMe)₃", "note": "1s of surface O bonded to Si, and to Si of the species; its sort is unchecked against measurements", "r²SCAN": -0.2, "HSE06": -0.22, "PBEsol": -0.19}, {"member": "SiPh(OMe)₃", "note": "1s of surface O bonded to Si, and to Si of the species; its sort is unchecked against measurements", "r²SCAN": -0.18, "HSE06": -0.2, "PBEsol": -0.17}], "agreement": {"margin": 0.1, "all methods": {"on_each_member's_sign": {"agree": 2, "disagree": 0}, "on_each_pair's_order": {"agree": 0, "disagree": 0, "too_close_to_tell": 1}}, "HSE06 against r²SCAN": {"on_each_member's_sign": {"agree": 2, "disagree": 0}, "on_each_pair's_order": {"agree": 0, "disagree": 0, "too_close_to_tell": 1}, "mean_difference": -0.02, "mean_absolute_difference_as_percent_of_the_mean_size": 10.5, "mean_absolute_difference_in_changes_between_members_as_percent_of_their_mean_size": null}, "PBEsol against r²SCAN": {"on_each_member's_sign": {"agree": 2, "disagree": 0}, "on_each_pair's_order": {"agree": 0, "disagree": 0, "too_close_to_tell": 1}, "mean_difference": 0.01, "mean_absolute_difference_as_percent_of_the_mean_size": 5.3, "mean_absolute_difference_in_changes_between_members_as_percent_of_their_mean_size": null}}}]}